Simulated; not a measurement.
{"formula": "Rh2AuAl", "space_group": "P4/mmm", "property": "plasma frequency and Fermi velocity", "method": {"name": "r²SCAN", "program": "The DFT code and BoltzTraP2 26.3.1", "known_error": "In our tests on 28 metals, its plasma frequencies missed the measured ones by 13% in the median and were mostly too high, most of all in the magnets Fe and FeSn, at 1.7 and 2.6 times the measured."}, "notes": ["BoltzTraP2 interpolated the bands from 765 irreducible k-points. The sums over the Fermi surface are at 300 K, without spin–orbit coupling. The plasma frequency is Drude's, unscreened. All electrons are taken to have one mean free path λ, which isn't calculated. Correlations that make electrons heavier are left out."], "structure": {"cell": {"a": 2.916, "c": 6.828}, "sites": [["Rh", "2g", 0, 0, 0.2863], ["Au", "1c", 0.5, 0.5, 0], ["Al", "1d", 0.5, 0.5, 0.5]], "relaxed_in": "r²SCAN", "starting_structure": "a calculated one from the Alexandria database"}, "values": {"plasma_frequency_eV": 5.81, "rms_fermi_velocity_1e5_m_per_s": 5.29, "resistivity_times_mean_free_path_1e-16_ohm_m2": 8.18, "lowest_plasma_frequency_eV": 4.2, "highest_plasma_frequency_eV": 6.47, "resistivity_times_mean_free_path_along_best_axis_1e-16_ohm_m2": 6.63, "resistivity_times_mean_free_path_along_worst_axis_1e-16_ohm_m2": 15.4}, "ground_state": {"method": "r²SCAN", "program": "dft", "energy_above_hull_meV_per_atom": 89, "magnetic_order": "none"}, "notes_on_the_results": {"notes": ["The plasma frequency is 6.47 eV in the ab plane and 4.20 along c, with a root mean square of 5.81. On their own k-mesh, these sums have 0.67 states per eV and atom at the Fermi level.", "The resistivity times λ is 6.63 × 10⁻¹⁶ Ω m² in the ab plane and 15.4 along c, with a harmonic mean of 8.18."]}, "run_times": {"this_property": ["r²SCAN single point with band energies, 5 runs (4 atoms, 726 k-points): from 12 s (bands at 320 k-points) to 18 s (bands at 765 k-points) on 4 vCPUs (Intel Xeon), summing to 72 s.", "BoltzTraP2, band interpolation and Boltzmann transport, 3 runs (4 atoms, 6 bands): from 8 s (126 irreducible k-points) to 16 s (765 irreducible k-points) on 4 vCPUs (AMD EPYC), summing to 35 s.", "Together these used 7.1 vCPU-minutes."]}}